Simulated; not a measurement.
{"formula": "Bi2Ga4O9", "space_group": "Pbam", "property": "shifts of the vibrations at Γ with pressure", "method": {"name": "harmonic modes at Γ, from force constants by perturbation theory in r²SCAN, in cells with 2% less and more volume, with the shape and atoms relaxed", "program": "The DFT code, with our own scripts for the modes and their slopes", "known_error": "In our tests on 14 insulators without moments, half of 62 measured slopes, all under 10 cm⁻¹ per GPa, were met within 0.4, and nine in ten within 1.1."}, "notes": ["A Grüneisen parameter is −d ln ν/d ln V, and a slope is that times the frequency over the bulk modulus, both at zero pressure and 0 K.", "A line whose frequency is imaginary or zero is given no shift.", "In our tests, two codes' Grüneisen parameters differed by up to 0.15 for lines above 170 cm⁻¹, and mostly by up to 0.4 for those from 90 to 150, and none under 90 was compared. For a line near 90 cm⁻¹ that pressure softens fast, they were −5.9 and −4.4.", "Polar modes are taken at their transverse frequencies.", "A negative frequency is an imaginary one.", "The vibrations are calculated without spin–orbit coupling, which can shift them with such heavy atoms.", "The remaining notes are on the crystal's structure and ground state.", "With spin–orbit coupling a gap in r²SCAN is usually too narrow, so it needn't be nearer the real one than the gap without."], "caution": "Some of these results are doubtful; see the notes after them.", "structure": {"cell": {"a": 7.965, "b": 8.311, "c": 5.906}, "sites": [["Bi", "4g", 0.1748, 0.3297, 0], ["Ga", "4e", 0, 0, 0.2582], ["Ga", "4h", 0.1493, 0.6632, 0.5], ["O", "2d", 0, 0.5, 0.5], ["O", "4g", 0.1473, 0.0685, 0], ["O", "4h", 0.1321, 0.0926, 0.5], ["O", "8i", 0.1301, 0.7929, 0.2433]], "relaxed_in": "r²SCAN", "starting_structure": "a measured one from the Crystallography Open Database"}, "values": {"highest_mode_slope_cm-1_per_GPa": null, "highest_mode_gruneisen_parameter": null, "least_gruneisen_parameter_of_modes_from_50_cm-1": null, "modes": [{"frequency_cm-1": -39, "symmetry": "Au", "allowed_in": "neither Raman nor infrared", "gruneisen_parameter": null, "slope_cm-1_per_GPa": null, "kinetic_energy_and_motion": "O 56%, Bi 35%"}, {"frequency_cm-1": 53, "symmetry": "B1u", "allowed_in": "infrared", "gruneisen_parameter": null, "slope_cm-1_per_GPa": null, "kinetic_energy_and_motion": "O 94%"}, {"frequency_cm-1": 65, "symmetry": "B2g", "allowed_in": "Raman", "gruneisen_parameter": null, "slope_cm-1_per_GPa": null, "kinetic_energy_and_motion": "Bi 87%"}, {"frequency_cm-1": 66, "symmetry": "B3g", "allowed_in": "Raman", "gruneisen_parameter": null, "slope_cm-1_per_GPa": null, "kinetic_energy_and_motion": "Bi 89%"}, {"frequency_cm-1": 73, "symmetry": "B2u", "allowed_in": "infrared", "gruneisen_parameter": null, "slope_cm-1_per_GPa": null, "kinetic_energy_and_motion": "Bi 64%, O 20%, Ga 16%"}, {"frequency_cm-1": 90, "symmetry": "Ag", "allowed_in": "Raman", "gruneisen_parameter": null, "slope_cm-1_per_GPa": null, "kinetic_energy_and_motion": "Bi 98%"}, {"frequency_cm-1": 92, "symmetry": "B3u", "allowed_in": "infrared", "gruneisen_parameter": null, "slope_cm-1_per_GPa": null, "kinetic_energy_and_motion": "Bi 43%, O 40%, Ga 17%"}, {"frequency_cm-1": 96, "symmetry": "Ag", "allowed_in": "Raman", "gruneisen_parameter": null, "slope_cm-1_per_GPa": null, "kinetic_energy_and_motion": "Bi 89%"}, {"frequency_cm-1": 101, "symmetry": "B1g", "allowed_in": "Raman", "gruneisen_parameter": null, "slope_cm-1_per_GPa": null, "kinetic_energy_and_motion": "Bi 81%, O 16%"}, {"frequency_cm-1": 107, "symmetry": "B2u", "allowed_in": "infrared", "gruneisen_parameter": null, "slope_cm-1_per_GPa": null, "kinetic_energy_and_motion": "O 45%, Ga 35%, Bi 20%"}, {"frequency_cm-1": 108, "symmetry": "Au", "allowed_in": "neither Raman nor infrared", "gruneisen_parameter": null, "slope_cm-1_per_GPa": null, "kinetic_energy_and_motion": "O 47%, Bi 46%"}, {"frequency_cm-1": 115, "symmetry": "B3u", "allowed_in": "infrared", "gruneisen_parameter": null, "slope_cm-1_per_GPa": null, "kinetic_energy_and_motion": "Bi 45%, O 34%, Ga 21%"}, {"frequency_cm-1": 117, "symmetry": "B1u", "allowed_in": "infrared", "gruneisen_parameter": null, "slope_cm-1_per_GPa": null, "kinetic_energy_and_motion": "Ga 44%, Bi 35%, O 21%"}, {"frequency_cm-1": 122, "symmetry": "B1g", "allowed_in": "Raman", "gruneisen_parameter": null, "slope_cm-1_per_GPa": null, "kinetic_energy_and_motion": "Bi 87%"}, {"frequency_cm-1": 130, "symmetry": "B2u", "allowed_in": "infrared", "gruneisen_parameter": null, "slope_cm-1_per_GPa": null, "kinetic_energy_and_motion": "Bi 43%, Ga 41%, O 16%"}, {"frequency_cm-1": 135, "symmetry": "Au", "allowed_in": "neither Raman nor infrared", "gruneisen_parameter": null, "slope_cm-1_per_GPa": null, "kinetic_energy_and_motion": "Ga 70%, O 18%"}, {"frequency_cm-1": 135, "symmetry": "B3g", "allowed_in": "Raman", "gruneisen_parameter": null, "slope_cm-1_per_GPa": null, "kinetic_energy_and_motion": "Ga 57%, O 42%"}, {"frequency_cm-1": 140, "symmetry": "B3u", "allowed_in": "infrared", "gruneisen_parameter": null, "slope_cm-1_per_GPa": null, "kinetic_energy_and_motion": "Ga 63%, Bi 19%, O 19%"}, {"frequency_cm-1": 157, "symmetry": "B2g", "allowed_in": "Raman", "gruneisen_parameter": null, "slope_cm-1_per_GPa": null, "kinetic_energy_and_motion": "Ga 90%"}, {"frequency_cm-1": 158, "symmetry": "B3u", "allowed_in": "infrared", "gruneisen_parameter": null, "slope_cm-1_per_GPa": null, "kinetic_energy_and_motion": "Ga 50%, O 31%, Bi 19%"}, {"frequency_cm-1": 168, "symmetry": "B2u", "allowed_in": "infrared", "gruneisen_parameter": null, "slope_cm-1_per_GPa": null, "kinetic_energy_and_motion": "O 50%, Ga 49%"}, {"frequency_cm-1": 174, "symmetry": "B3g", "allowed_in": "Raman", "gruneisen_parameter": null, "slope_cm-1_per_GPa": null, "kinetic_energy_and_motion": "Ga 88%"}, {"frequency_cm-1": 181, "symmetry": "Au", "allowed_in": "neither Raman nor infrared", "gruneisen_parameter": null, "slope_cm-1_per_GPa": null, "kinetic_energy_and_motion": "O 51%, Ga 45%"}, {"frequency_cm-1": 182, "symmetry": "B2g", "allowed_in": "Raman", "gruneisen_parameter": null, "slope_cm-1_per_GPa": null, "kinetic_energy_and_motion": "Ga 74%, O 26%"}, {"frequency_cm-1": 191, "symmetry": "B3u", "allowed_in": "infrared", "gruneisen_parameter": null, "slope_cm-1_per_GPa": null, "kinetic_energy_and_motion": "Ga 47%, O 44%"}, {"frequency_cm-1": 202, "symmetry": "Ag", "allowed_in": "Raman", "gruneisen_parameter": null, "slope_cm-1_per_GPa": null, "kinetic_energy_and_motion": "Ga 88%"}, {"frequency_cm-1": 203, "symmetry": "B1u", "allowed_in": "infrared", "gruneisen_parameter": null, "slope_cm-1_per_GPa": null, "kinetic_energy_and_motion": "Ga 56%, O 39%"}, {"frequency_cm-1": 209, "symmetry": "B1g", "allowed_in": "Raman", "gruneisen_parameter": null, "slope_cm-1_per_GPa": null, "kinetic_energy_and_motion": "Ga 78%"}, {"frequency_cm-1": 214, "symmetry": "B2g", "allowed_in": "Raman", "gruneisen_parameter": null, "slope_cm-1_per_GPa": null, "kinetic_energy_and_motion": "O 48%, Ga 47%"}, {"frequency_cm-1": 215, "symmetry": "B2u", "allowed_in": "infrared", "gruneisen_parameter": null, "slope_cm-1_per_GPa": null, "kinetic_energy_and_motion": "O 53%, Ga 46%"}, {"frequency_cm-1": 216, "symmetry": "B3g", "allowed_in": "Raman", "gruneisen_parameter": null, "slope_cm-1_per_GPa": null, "kinetic_energy_and_motion": "Ga 67%, O 30%"}, {"frequency_cm-1": 233, "symmetry": "B1g", "allowed_in": "Raman", "gruneisen_parameter": null, "slope_cm-1_per_GPa": null, "kinetic_energy_and_motion": "O 84%"}, {"frequency_cm-1": 236, "symmetry": "B2u", "allowed_in": "infrared", "gruneisen_parameter": null, "slope_cm-1_per_GPa": null, "kinetic_energy_and_motion": "Ga 58%, O 30%"}, {"frequency_cm-1": 238, "symmetry": "Ag", "allowed_in": "Raman", "gruneisen_parameter": null, "slope_cm-1_per_GPa": null, "kinetic_energy_and_motion": "O 86%"}, {"frequency_cm-1": 269, "symmetry": "Au", "allowed_in": "neither Raman nor infrared", "gruneisen_parameter": null, "slope_cm-1_per_GPa": null, "kinetic_energy_and_motion": "O 63%, Ga 35%"}, {"frequency_cm-1": 278, "symmetry": "B3u", "allowed_in": "infrared", "gruneisen_parameter": null, "slope_cm-1_per_GPa": null, "kinetic_energy_and_motion": "Ga 64%, O 29%"}, {"frequency_cm-1": 291, "symmetry": "B1u", "allowed_in": "infrared", "gruneisen_parameter": null, "slope_cm-1_per_GPa": null, "kinetic_energy_and_motion": "O 59%, Ga 36%"}, {"frequency_cm-1": 292, "symmetry": "B2g", "allowed_in": "Raman", "gruneisen_parameter": null, "slope_cm-1_per_GPa": null, "kinetic_energy_and_motion": "Ga 57%, O 37%"}, {"frequency_cm-1": 294, "symmetry": "Ag", "allowed_in": "Raman", "gruneisen_parameter": null, "slope_cm-1_per_GPa": null, "kinetic_energy_and_motion": "Ga 81%, O 19%"}, {"frequency_cm-1": 297, "symmetry": "B3g", "allowed_in": "Raman", "gruneisen_parameter": null, "slope_cm-1_per_GPa": null, "kinetic_energy_and_motion": "Ga 66%, O 30%"}, {"frequency_cm-1": 302, "symmetry": "B1g", "allowed_in": "Raman", "gruneisen_parameter": null, "slope_cm-1_per_GPa": null, "kinetic_energy_and_motion": "Ga 71%, O 27%"}, {"frequency_cm-1": 310, "symmetry": "B2u", "allowed_in": "infrared", "gruneisen_parameter": null, "slope_cm-1_per_GPa": null, "kinetic_energy_and_motion": "Ga 51%, O 48%"}, {"frequency_cm-1": 311, "symmetry": "B3u", "allowed_in": "infrared", "gruneisen_parameter": null, "slope_cm-1_per_GPa": null, "kinetic_energy_and_motion": "O 69%, Ga 27%"}, {"frequency_cm-1": 323, "symmetry": "Ag", "allowed_in": "Raman", "gruneisen_parameter": null, "slope_cm-1_per_GPa": null, "kinetic_energy_and_motion": "O 73%, Ga 24%"}, {"frequency_cm-1": 335, "symmetry": "B3g", "allowed_in": "Raman", "gruneisen_parameter": null, "slope_cm-1_per_GPa": null, "kinetic_energy_and_motion": "O 99%; stretches Ga–O"}, {"frequency_cm-1": 342, "symmetry": "B3u", "allowed_in": "infrared", "gruneisen_parameter": null, "slope_cm-1_per_GPa": null, "kinetic_energy_and_motion": "O 74%, Ga 25%"}, {"frequency_cm-1": 347, "symmetry": "B2g", "allowed_in": "Raman", "gruneisen_parameter": null, "slope_cm-1_per_GPa": null, "kinetic_energy_and_motion": "O 94%; stretches Ga–O"}, {"frequency_cm-1": 350, "symmetry": "Ag", "allowed_in": "Raman", "gruneisen_parameter": null, "slope_cm-1_per_GPa": null, "kinetic_energy_and_motion": "Ga 54%, O 46%"}, {"frequency_cm-1": 357, "symmetry": "B1g", "allowed_in": "Raman", "gruneisen_parameter": null, "slope_cm-1_per_GPa": null, "kinetic_energy_and_motion": "Ga 90%"}, {"frequency_cm-1": 359, "symmetry": "Ag", "allowed_in": "Raman", "gruneisen_parameter": null, "slope_cm-1_per_GPa": null, "kinetic_energy_and_motion": "O 72%, Ga 27%"}, {"frequency_cm-1": 362, "symmetry": "B2u", "allowed_in": "infrared", "gruneisen_parameter": null, "slope_cm-1_per_GPa": null, "kinetic_energy_and_motion": "O 85%"}, {"frequency_cm-1": 363, "symmetry": "B3u", "allowed_in": "infrared", "gruneisen_parameter": null, "slope_cm-1_per_GPa": null, "kinetic_energy_and_motion": "O 73%, Ga 25%; stretches Ga–O"}, {"frequency_cm-1": 369, "symmetry": "Au", "allowed_in": "neither Raman nor infrared", "gruneisen_parameter": null, "slope_cm-1_per_GPa": null, "kinetic_energy_and_motion": "O 93%; stretches Ga–O"}, {"frequency_cm-1": 376, "symmetry": "B1g", "allowed_in": "Raman", "gruneisen_parameter": null, "slope_cm-1_per_GPa": null, "kinetic_energy_and_motion": "O 72%, Ga 28%"}, {"frequency_cm-1": 382, "symmetry": "B2u", "allowed_in": "infrared", "gruneisen_parameter": null, "slope_cm-1_per_GPa": null, "kinetic_energy_and_motion": "O 69%, Ga 31%"}, {"frequency_cm-1": 399, "symmetry": "B1u", "allowed_in": "infrared", "gruneisen_parameter": null, "slope_cm-1_per_GPa": null, "kinetic_energy_and_motion": "O 82%, Ga 18%; stretches Ga–O"}, {"frequency_cm-1": 417, "symmetry": "B2u", "allowed_in": "infrared", "gruneisen_parameter": null, "slope_cm-1_per_GPa": null, "kinetic_energy_and_motion": "O 95%"}, {"frequency_cm-1": 418, "symmetry": "Au", "allowed_in": "neither Raman nor infrared", "gruneisen_parameter": null, "slope_cm-1_per_GPa": null, "kinetic_energy_and_motion": "O 81%, Ga 19%; stretches Ga–O"}, {"frequency_cm-1": 436, "symmetry": "B3g", "allowed_in": "Raman", "gruneisen_parameter": null, "slope_cm-1_per_GPa": null, "kinetic_energy_and_motion": "O 96%; stretches Ga–O"}, {"frequency_cm-1": 442, "symmetry": "Ag", "allowed_in": "Raman", "gruneisen_parameter": null, "slope_cm-1_per_GPa": null, "kinetic_energy_and_motion": "O 93%; stretches Ga–O"}, {"frequency_cm-1": 453, "symmetry": "B1u", "allowed_in": "infrared", "gruneisen_parameter": null, "slope_cm-1_per_GPa": null, "kinetic_energy_and_motion": "O 97%; stretches Ga–O"}, {"frequency_cm-1": 473, "symmetry": "B2g", "allowed_in": "Raman", "gruneisen_parameter": null, "slope_cm-1_per_GPa": null, "kinetic_energy_and_motion": "O 96%; stretches Ga–O"}, {"frequency_cm-1": 474, "symmetry": "B1g", "allowed_in": "Raman", "gruneisen_parameter": null, "slope_cm-1_per_GPa": null, "kinetic_energy_and_motion": "O 99%"}, {"frequency_cm-1": 494, "symmetry": "B3u", "allowed_in": "infrared", "gruneisen_parameter": null, "slope_cm-1_per_GPa": null, "kinetic_energy_and_motion": "O 91%; stretches Ga–O"}, {"frequency_cm-1": 511, "symmetry": "B2g", "allowed_in": "Raman", "gruneisen_parameter": null, "slope_cm-1_per_GPa": null, "kinetic_energy_and_motion": "O 93%; stretches Ga–O"}, {"frequency_cm-1": 539, "symmetry": "B3g", "allowed_in": "Raman", "gruneisen_parameter": null, "slope_cm-1_per_GPa": null, "kinetic_energy_and_motion": "O 97%; stretches Ga–O"}, {"frequency_cm-1": 554, "symmetry": "B3u", "allowed_in": "infrared", "gruneisen_parameter": null, "slope_cm-1_per_GPa": null, "kinetic_energy_and_motion": "O 98%"}, {"frequency_cm-1": 559, "symmetry": "B1g", "allowed_in": "Raman", "gruneisen_parameter": null, "slope_cm-1_per_GPa": null, "kinetic_energy_and_motion": "O 95%; stretches Ga–O"}, {"frequency_cm-1": 561, "symmetry": "B2u", "allowed_in": "infrared", "gruneisen_parameter": null, "slope_cm-1_per_GPa": null, "kinetic_energy_and_motion": "O 92%; stretches Ga–O"}, {"frequency_cm-1": 563, "symmetry": "Au", "allowed_in": "neither Raman nor infrared", "gruneisen_parameter": null, "slope_cm-1_per_GPa": null, "kinetic_energy_and_motion": "O 96%; stretches Ga–O"}, {"frequency_cm-1": 566, "symmetry": "B1g", "allowed_in": "Raman", "gruneisen_parameter": null, "slope_cm-1_per_GPa": null, "kinetic_energy_and_motion": "O 97%; stretches Ga–O"}, {"frequency_cm-1": 569, "symmetry": "B1u", "allowed_in": "infrared", "gruneisen_parameter": null, "slope_cm-1_per_GPa": null, "kinetic_energy_and_motion": "O 97%; stretches Ga–O"}, {"frequency_cm-1": 583, "symmetry": "Ag", "allowed_in": "Raman", "gruneisen_parameter": null, "slope_cm-1_per_GPa": null, "kinetic_energy_and_motion": "O 97%; stretches Ga–O"}, {"frequency_cm-1": 609, "symmetry": "B3g", "allowed_in": "Raman", "gruneisen_parameter": null, "slope_cm-1_per_GPa": null, "kinetic_energy_and_motion": "O 92%; stretches Ga–O"}, {"frequency_cm-1": 618, "symmetry": "B1u", "allowed_in": "infrared", "gruneisen_parameter": null, "slope_cm-1_per_GPa": null, "kinetic_energy_and_motion": "O 92%; stretches Ga–O"}, {"frequency_cm-1": 623, "symmetry": "B2g", "allowed_in": "Raman", "gruneisen_parameter": null, "slope_cm-1_per_GPa": null, "kinetic_energy_and_motion": "O 94%; stretches Ga–O"}, {"frequency_cm-1": 631, "symmetry": "Au", "allowed_in": "neither Raman nor infrared", "gruneisen_parameter": null, "slope_cm-1_per_GPa": null, "kinetic_energy_and_motion": "O 95%; stretches Ga–O"}, {"frequency_cm-1": 648, "symmetry": "B2u", "allowed_in": "infrared", "gruneisen_parameter": null, "slope_cm-1_per_GPa": null, "kinetic_energy_and_motion": "O 92%; stretches Ga–O"}, {"frequency_cm-1": 670, "symmetry": "B3u", "allowed_in": "infrared", "gruneisen_parameter": null, "slope_cm-1_per_GPa": null, "kinetic_energy_and_motion": "O 92%; stretches Ga–O"}, {"frequency_cm-1": 691, "symmetry": "B3u", "allowed_in": "infrared", "gruneisen_parameter": null, "slope_cm-1_per_GPa": null, "kinetic_energy_and_motion": "O 95%; stretches Ga–O"}, {"frequency_cm-1": 693, "symmetry": "B2u", "allowed_in": "infrared", "gruneisen_parameter": null, "slope_cm-1_per_GPa": null, "kinetic_energy_and_motion": "O 94%; stretches Ga–O"}, {"frequency_cm-1": 699, "symmetry": "Ag", "allowed_in": "Raman", "gruneisen_parameter": null, "slope_cm-1_per_GPa": null, "kinetic_energy_and_motion": "O 96%; stretches Ga–O"}, {"frequency_cm-1": 711, "symmetry": "B1g", "allowed_in": "Raman", "gruneisen_parameter": null, "slope_cm-1_per_GPa": null, "kinetic_energy_and_motion": "O 94%; stretches Ga–O"}, {"frequency_cm-1": 777, "symmetry": "Ag", "allowed_in": "Raman", "gruneisen_parameter": null, "slope_cm-1_per_GPa": null, "kinetic_energy_and_motion": "O 96%; stretches Ga–O"}, {"frequency_cm-1": 791, "symmetry": "B1g", "allowed_in": "Raman", "gruneisen_parameter": null, "slope_cm-1_per_GPa": null, "kinetic_energy_and_motion": "O 95%; stretches Ga–O"}, {"frequency_cm-1": 860, "symmetry": "B2u", "allowed_in": "infrared", "gruneisen_parameter": null, "slope_cm-1_per_GPa": null, "kinetic_energy_and_motion": "O 94%; stretches Ga–O"}, {"frequency_cm-1": 865, "symmetry": "B3u", "allowed_in": "infrared", "gruneisen_parameter": null, "slope_cm-1_per_GPa": null, "kinetic_energy_and_motion": "O 94%; stretches Ga–O"}], "bulk_modulus_GPa": 103, "percent_change_of_axes_for_1_percent_of_volume": {"a": 0.44, "b": 0.31, "c": 0.25}}, "measured": ["The measured highest infrared-active phonon that isn't an LO mode is 851 cm⁻¹, by infrared absorption, on a powder (Rüscher et al., Diffusion Fundamentals, 2010).", "A measured frequency includes anharmonicity, which a harmonic one leaves out, and a mode that the measurement doesn't see can lie higher.", "Measured: bulk modulus 102 GPa (synchrotron powder XRD in diamond anvil cell)."], "ground_state": {"method": "r²SCAN", "program": "dft", "energy_above_hull_meV_per_atom": 0, "magnetic_order": "none"}, "notes_on_the_results": {"notes": ["An imaginary frequency means that in r²SCAN the crystal would distort along that vibration. Moving the atoms along the vibration at 39i cm⁻¹ would lower the space group to P2_12_12.", "No shift counts as a value, since the structure is unstable as calculated.", "Its harmonic spectrum, by frozen waves, has a mode of 39i cm⁻¹ at Γ, so the crystal may distort at 0 K, and all of this is for the undistorted structure.", "The remaining notes are on the crystal's structure and ground state.", "The ground state's band edges weren't searched for again with spin–orbit coupling, so its gap with that may be too wide.", "Without spin–orbit coupling, a wide gap in r²SCAN of an oxide of Bi is typically within about 10% of the measured edge of absorption."]}, "run_times": {"this_property": ["r²SCAN relaxation in a fixed cell, 6 runs (30 atoms, 120 k-points): from 14 s (2 steps) to 52 s (5 steps) on 16 vCPUs (AMD EPYC), summing to 3.2 min.", "r²SCAN DFPT Γ-point phonons with their ground state, 3 runs (30 atoms, 24 k-points): 61 s to 2.0 min each on 16 vCPUs (AMD EPYC), summing to 4.2 min.", "Together these used 2.0 vCPU-hours."]}}